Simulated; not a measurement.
{"formula": "V4MoMn3", "space_group": "P4/mmm", "property": "magnetocrystalline anisotropy and orbital moments", "method": {"name": "r²SCAN with spin–orbit coupling, in the projected form, by second variation, summed by tetrahedra", "program": "dft", "known_error": "On 20 ferromagnetic metals in our tests, given their measured structures and orders, it had the measured easy direction for 16 and the anisotropy constant within a factor of two for 10, but another order can reverse its sign. r²SCAN has no unique form for spins that can tilt. On 60 random magnets with small cells, in the DFT code but with smearing, older PAW data and coarser k-meshes, the spin–orbit part in its multicollinear form, which we trust less, differed from the projected form's by a median of 21%, and had the other sign for 6. In the projected form, second variation came within 10% of self-consistent runs for 56 of the 58 of those that had both."}, "notes": ["The anisotropy is for 0 K, and includes the dipolar energy. We haven't tested the orbital moments against measurements.", "The remaining notes are on the crystal's structure and ground state.", "r²SCAN can give a metal moments that are too large, or that the real one lacks, and can choose the wrong order.", "r²SCAN's large moments on V made several metals' volumes over 5% too large in our tests."], "values": {"anisotropy_constant_MJ_per_m3": -0.32, "anisotropy_energy_meV_per_magnetic_atom": -0.031, "easy_plane_at_right_angles_to": "c", "direction_is_clear_of_the_k_point_error": true, "orbital_moments_μB": {"spins along c": {"V1": -0.023, "V2": -0.023, "Mn1": 0.01, "Mn2": 0.01}, "spins along a": {"V1": -0.024, "V2": -0.024, "Mn1": 0.01, "Mn2": 0.01}}}, "structure": {"cell": {"a": 3.01, "c": 11.96}, "sites": [["V", "2g", 0, 0, 0.1271], ["V", "2g", 0, 0, 0.3758], ["Mo", "1c", 0.5, 0.5, 0], ["Mn", "1d", 0.5, 0.5, 0.5], ["Mn", "2h", 0.5, 0.5, 0.2549]], "relaxed_in": "r²SCAN", "starting_structure": "a calculated one from the Alexandria database"}, "ground_state": {"method": "r²SCAN", "program": "dft", "energy_above_hull_meV_per_atom": 19, "magnetic_order": "antiferromagnetic"}, "notes_on_the_results": {"notes": ["In the calculated order, spins are opposed in all of the Mn2–V2 pairs at 2.57 Å and in all of the Mn1–V2 pairs at 2.60 Å. An element's sites are numbered as they come in the structure. The real crystal's pattern can be another.", "Spin–orbit coupling is added to the collinear state by second variation. In r²SCAN the spin moments within atomic spheres are V1 ±1.26, V2 ±2.01, Mn1 ±2.76, Mn2 ±2.74 μB. The magnetic atoms are taken to be those of V1, V2, Mn1 and Mn2.", "The spins lie in the plane at right angles to c. Along c they cost 0.0306 meV per magnetic atom more, so K = −0.316 MJ/m³, to within about 0.015 from the k-points and how they are summed.", "In meV per magnetic atom, the energy along a less that along c is made of −0.0263 from spin–orbit coupling in second variation with smearing, −0.0006 from removing the smearing and −0.0037 from the dipolar fields between the atoms (without a sample's shape). Half the change in each element's spin–orbit energy is V −0.0095, Mo −0.0109, Mn −0.0060. That splits what two elements cause together equally between them, and would add up to the first part if second order were exact.", "Orbital moments are means over a site's atoms, projected on orthogonalised (Löwdin) atomic orbitals, in second variation, and positive where parallel to the atom's spin.", "The dipolar part is summed over the spin density of the run without spin–orbit coupling. It leaves out each atom's field on itself, taking an atom to be all the points that lie nearest to it. With touching spheres as the atoms, it would be −0.0028 meV per magnetic atom, in place of −0.0037.", "In its projected form, r²SCAN sees the spin density only along the direction that is being tested, so a tilt of the spins away from that direction has no exchange field.", "The finest k-mesh has 1,296 points. The directions' energies are summed on it by tetrahedra, which have no smearing but converge more slowly with the k-mesh. The density, the spin and orbital moments and the elements' shares have a Gaussian smearing of 0.1 eV. The PAW data and the cutoff, of 528 eV, are the defaults of the DFT code."]}, "run_times": {"this_property": ["r²SCAN single point (16 atoms, 162 k-points, spin-polarised): 40 s on 4 vCPUs (Intel Xeon).", "NumPy and SciPy, dipolar sum over the spin density: 12 s on 4 vCPUs (Intel Xeon).", "r²SCAN single point with force-theorem magnetic anisotropy, continued from the converged state, 2 runs (16 atoms, 162 k-points, spin-polarised): 2.4 min and 7.6 min (1,296-point k-mesh for the non-self-consistent bands) on 4 vCPUs (Intel Xeon).", "Together these used 44 vCPU-minutes."]}}